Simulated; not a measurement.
{"formula": "SrCa3Te4", "space_group": "Cmmm", "property": "point defect", "of": {"defect": "interstitial Te"}, "method": {"name": "r²SCAN+rVV10 supercell at one k-point, searched from several starting structures in PBEsol, corrected for its size, and set against HSE06's band edges", "program": "VASP 6.6.1, with our DFT code for the band edges and the permittivity, and pydefect 0.10.1 for the correction"}, "notes": ["Charges from +2 to −2 were calculated, in a supercell of 48 atoms whose images lie 12.0 Å apart. There, at one mean-value k-point, away from Γ, VASP relaxed 16 defect structures with PBEsol, and then, with r²SCAN+rVV10, the best at each charge that the defect held. A relaxation stops, often at its first step in the second functional, once it is predicted to gain under 4 meV more in the first or 8 meV in the second, and that gain is counted. One that runs out of steps may have up to 50 meV left. The size correction (after Kumagai and Oba) uses a static permittivity of 11.2.", "The remaining notes are on the crystal's structure and ground state.", "The gap in r²SCAN+rVV10 is typically 20 to 30% too narrow, by our tests.", "With spin–orbit coupling a gap in r²SCAN+rVV10 is usually too narrow, so it needn't be nearer the real one than the gap without."], "caution": "Some of these results are doubtful; see the notes after them.", "structure": {"cell": {"a": 9.095, "b": 12.858, "c": 4.545}, "sites": [["Sr", "2a", 0, 0, 0], ["Ca", "2b", 0.5, 0, 0], ["Ca", "4f", 0.25, 0.25, 0.5], ["Te", "4h", 0.2586, 0, 0.5], ["Te", "4i", 0, 0.2543, 0]], "relaxed_in": "r²SCAN+rVV10", "starting_structure": "a calculated one from the Alexandria database"}, "values": {"host_band_gap_eV": 2.31, "stable_charges": [1, 0], "transition_levels": [{"charges": "+1/0", "above_valence_band_eV": 0.23, "below_conduction_band_eV": 2.08}], "formation_energy_with_fermi_level_at_valence_band_top_eV": {"+2": 1.93, "+1": 1.86, "0": 2.09, "-1": 4.57, "-2": 7.04}, "formation_energy_with_fermi_level_in_mid_gap_eV": 2.09, "growth_for_these_energies": {"favours_the_defect": "most", "chemical_potentials_from_elements_at_0_K_eV": {"Te": 0.0}, "in_equilibrium_with": ["the phases into which the crystal would decompose, in its place", "elemental Te"]}, "opposite_growth": {"chemical_potentials_from_elements_at_0_K_eV": {"Te": -3.85}, "in_equilibrium_with": ["the phases into which the crystal would decompose, in its place", "elemental Ca", "solid CaTe from the Materials Project"], "adds_to_formation_energy_eV": 3.85}, "unpaired_electrons": {"+1": 1, "0": 0}, "capture_of_a_carrier": {"charge_before": 1, "captures": "electron", "zero_phonon_line_eV": 2.08, "relaxation_energy_eV": 0.31, "mean_phonon_energy_meV": 18, "huang_rhys_factor": null, "classical_barrier_to_nonradiative_capture_eV": 2.56, "emission_peak_if_radiative_eV": 1.78, "emission_width_at_300_K_eV": 0.3}}, "ground_state": {"method": "r²SCAN+rVV10", "program": "our DFT code", "energy_above_hull_meV_per_atom": 9, "magnetic_order": "none"}, "notes_on_the_results": {"notes": ["Aligned by the mean electrostatic potential, HSE06's valence-band top lies 0.24 eV below r²SCAN+rVV10's, and its conduction-band bottom 0.16 eV above r²SCAN+rVV10's, whose gap is 1.91 eV with the supercell's settings. These values leave out spin–orbit coupling, which narrows the ground state's gap by 0.27 eV. Unless it is said below, a deep level stays put while those edges move, so its depth changes by that edge's shift.", "No negative state was found to be stable in the gap (though the crossing (0/−1) lies only 0.16 eV inside the conduction band).", "At a charge of 0, it has 2 Te at 2.71 to 3.22 Å and 2 Ca at 2.89 Å, and one Te atom has moved 1.2 Å away from it. At a charge of +1, with one unpaired electron and 50% of the atoms' spin on two Te, it has 2 Te at 2.75 to 3.01 Å and 2 Ca at 2.91 Å, and one Te atom has moved 0.9 Å away from it.", "At a charge of +2 it or the atoms near it can rearrange, but the best such structure that was found misses being stable by 0.06 eV where it comes nearest: it has 3 Te at 2.84 to 3.01 Å, 2 Ca at 2.90 to 3.25 Å and 1 Sr at 3.35 Å, and one Ca atom has moved 1.0 Å away from it.", "These energies put the crystal 9 meV per atom above its competing phases of other formulas, which is within the functional's error, so it is taken as level with them, which narrows the chemical potentials' range or fixes them.", "At a charge of +1 the defect can capture an electron from the conduction-band bottom, which frees 2.08 eV. The atoms then move, by 12.8 amu^½ Å in mass-weighted distance, and give 0.31 eV to phonons, so the emission peaks at 1.78 eV. Of that relaxation, 0.13 eV is the correction for the cell's size, mostly for the ions' polarisation beyond it. The motion and its forces are only those within the cell. By the forces that set off that motion, the phonons' mean energy is 18 meV, and so the Huang–Rhys factor is 18. That makes the band 0.17 eV wide at half its height in the cold, and 0.30 eV at 300 K. The two states' parabolas cross 2.6 eV up, which is the classical barrier to capture without light. Any error in HSE06's gap passes into these energies. Stiff modes rule the phonons' mean energy, and far softer ones the atoms' motion, so that Huang–Rhys factor can't be trusted. In our tests in GaN, this method's emission peaks were 0.15 to 0.9 eV too low.", "The level (+1/0) lies inside r²SCAN's own valence band, and would leave the gap if it moved with that edge to HSE06's. Each charge's spin was chosen at a k-point that splits degenerate levels, and in PBEsol unless another came close there, so a higher one may be the true one. Only its likeliest places were calculated, so a lower one may have been missed. Only the nearest neighbours are listed, so longer bonds may be left out."], "on_the_method": {"known_error": "This sort of defect wasn't checked systematically, but donors' levels deeper than 0.1 eV were 0.4 eV from measured ones on average, and anion vacancies' 0.6 eV; formation energies were 0.5 eV off for Schottky and Frenkel pairs, nearly all in halides, and a like calculation of neutral oxygen vacancies was 0.8 eV off."}}, "run_times": {"this_property": ["Our DFT code, r²SCAN single point, 2 runs (8 atoms): 9 s (32 k-points) and 18 s (128 k-points) on 4 vCPUs (AMD EPYC).", "Our DFT code, r²SCAN single point with band energies, 2 runs (8 atoms, 32 k-points): 10 s (bands at 15 k-points) and 16 s (bands at 63 k-points) on 4 vCPUs (AMD EPYC).", "Our DFT code, HSE06 single point with band energies (8 atoms, 45 k-points, bands at 1 k-point): 47 s on 16 vCPUs (Intel Xeon).", "Our DFT code, r²SCAN single point with band energies (8 atoms, 105 k-points, bands at 4 k-points): 10 s on 4 vCPUs (Intel Xeon).", "Our DFT code, r²SCAN DFPT Γ-point phonons, permittivity and Born charges with their ground state (8 atoms, 54 k-points, further k-points of its own for the field's response): 1.9 min on 16 vCPUs (Intel Xeon).", "pydefect, finite-size charge corrections, 16 runs: 1 to 3 s each on 4 vCPUs, summing to 32 s.", "Its runs, timed or not, include those on the perfect crystal, and any on an element, but not those behind its hull of competing phases."]}}